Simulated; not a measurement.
{"formula": "MnCr2S4", "space_group": "C2/m", "property": "relaxed structure and formation energy", "method": {"name": "r²SCAN", "program": "dft", "known_error": "On compounds other than oxides and halides in our tests, it missed measured formation enthalpies by 0.06 eV per atom and volumes by 1.6% on average. Its competing phases and elements may have used any of our builds. Put on one zero, their energies agreed within 0.13 meV per atom in nine of ten, but about one magnetic run in fifty ended in another state."}, "notes": ["A learned potential took the relaxation's first steps, and DFT finished it. No distortion of lower symmetry was looked for, except any that an order of spins or orbitals brings, so the crystal may be unstable against one.", "The hull is built from a list of measured and predicted phases of these elements, in the same method. Most of those were relaxed by a learned potential and then loosely by DFT, which in a few left the potential's cell as it was.", "In our tests the cohesive energies of 22 transition metals missed by 0.4 eV per atom on average, and a compound carries its elements' errors in proportion.", "A label such as S1 counts that element's sites, in the structure's order.", "A real form can lie above another if it is made at high pressure or temperature. DFT can also misrank two forms, as r²SCAN puts rutile above anatase, and hcp Co above bcc.", "Its gap is called direct or indirect in the zone of the magnetic cell, which is twice as large as the crystal's primitive cell and folds its bands.", "r²SCAN can choose the wrong magnetic order, or give one to a crystal that really has none."], "caution": "Some of these results are doubtful; see the notes after them.", "structure": {"cell": {"a": 13.149, "b": 3.504, "c": 5.971, "beta": 117.55}, "sites": [["Mn", "2a", 0, 0, 0], ["Cr", "4i", 0.2571, 0, 0.2411], ["S", "4i", 0.1299, 0, 0.7982], ["S", "4i", 0.3597, 0, 0.6995]], "relaxed_in": "r²SCAN", "before_relaxation": {"source": "a calculated one from the Materials Project", "space_group": "C2/m", "cell": {"a": 13.242, "b": 3.516, "c": 6.069, "beta": 117.22}, "sites": [["Mn", "2a", 0, 0, 0], ["Cr", "4i", 0.2595, 0, 0.2491], ["S", "4i", 0.1342, 0, 0.81], ["S", "4i", 0.3614, 0, 0.7017]]}}, "values": {"formation_energy_eV_per_atom": -1.076, "energy_above_hull_meV_per_atom": 32, "cohesive_energy_eV_per_atom": 4.22, "band_gap_eV": 0.98, "gap_is_direct": false, "least_direct_gap_eV": 1.0, "density_g_per_cm3": 3.91, "volume_Å3_per_atom": 17.43, "magnetic_order": "antiferromagnetic", "kind_of_order_is_decided_in_this_method": true, "net_moment_μB_per_formula_unit": 0.0, "dimensions_of_bonding": 3, "is_polar": false, "nearest_neighbours_Å": {"Cr–S": 2.38, "Mn–S": 2.51}, "neighbours": {"Mn": "6 S (2 at 2.51 and 4 at 2.58 Å) and 2 Cr at 3.00 Å [MnS₆ octahedron, angles 85 to 95°]", "Cr": "6 S at 2.38 to 2.46 Å and 1 Mn at 3.00 Å [CrS₆ octahedron, angles 84 to 95°]", "S1": "3 Cr (2 at 2.38 and 1 at 2.39 Å) and 1 Mn at 2.51 Å", "S2": "3 Cr (1 at 2.43 and 2 at 2.46 Å) and 2 Mn at 2.58 Å"}, "shortest_distances_of_other_pairs_Å": {"Cr–Cr": 3.3, "Mn–Mn": 3.5}, "lowest_mixture_of_other_formulas": [{"formula": "Mn6Cr9S20", "space_group": "R-3m", "share_of_atoms": 0.556, "formation_energy_eV_per_atom": -1.089, "structure_is_by_analogy": true}, {"formula": "Mn3Cr9S16", "space_group": "R3m", "share_of_atoms": 0.444, "formation_energy_eV_per_atom": -1.073, "structure_is_by_analogy": true}], "energy_above_that_mixture_meV_per_atom": 6}, "measured": ["Measured on MnCr2S4 (spinel, Fd-3m): saturation moment per atom 0.186 μB (low temperature, canted Mn sublattice).", "Measured on MnCr2S4 (spinel, Fd-3m): saturation moment per atom 0.171 μB (1.5 K, extrapolated to zero field, magnetization).", "Measured on Mn(CrS2)2 (Fd-3m): saturation moment per atom 0.1857 μB (powder, 4.2 K, magnetisation).", "Measured on MnCr2S4 (Fd-3m): volume 18.45 Å³/atom (diffraction)."], "notes_on_the_results": {"notes": ["Through its 6 S, Mn shares faces with 2 Cr, edges with 2 Mn, and corners with 12 Cr. Through its 6 S, Cr shares a face with 1 Mn, edges with 6 Cr, and corners with 6 Mn.", "The formation energy is relative to antiferromagnetic δ-Mn (lower in r²SCAN than its usual form), antiferromagnetic bcc Cr and orthorhombic S₈.", "The crystal lies 32 meV per atom above another structure of this formula, a measured one (COD 9012044) in space group Fd-3m. That structure has a formation energy of −1.108 eV per atom and 18.5 Å³ per atom, and is listed with 14 atoms in its primitive cell. On its own mesh of k-points, that structure's gap is 1.4 eV in r²SCAN (a full calculation may find another magnetic order, and a gap that differs by about 1 eV).", "The relaxed crystal is itself among the listed phases, one from the Materials Project, and the Materials Project or the COD lists a sample in its space group.", "Without a U, the gap in r²SCAN of a compound with moments on an open d shell can be several times too narrow."]}, "run_times": {"relaxation_and_ground_state": ["r²SCAN single point, 10 runs (7 atoms, spin-polarised): from 9 s (135 k-points, light settings) to 17 s (288 k-points) on 4 vCPUs (AMD EPYC), summing to 2.0 min.", "r²SCAN single point, 14 runs (spin-polarised): from 5 s (14 atoms, 120 k-points, light settings) to 19 s (14 atoms, 240 k-points) on 16 vCPUs, summing to 2.1 min.", "r²SCAN relaxation, 5 runs (spin-polarised): from 7 s (7 atoms, 160 k-points, 6 steps) to 13 s (14 atoms, 48 k-points, 6 steps) on 16 vCPUs (AMD EPYC), summing to 50 s.", "r²SCAN relaxation (7 atoms, 64 k-points, spin-polarised, 6 steps): 14 s on 4 vCPUs (AMD EPYC).", "r²SCAN single point with band energies, 3 runs (14 atoms, 240 k-points, spin-polarised): from 12 s (bands at 30 k-points) to 25 s (bands at 169 k-points) on 16 vCPUs (AMD EPYC), summing to 50 s.", "Together these used 69 vCPU-minutes."]}}